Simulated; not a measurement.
{"formula": "La3SbN", "space_group": "P4/mbm", "property": "electric field gradients and quadrupole couplings", "method": {"name": "r²SCAN+rVV10", "program": "dft", "known_error": "In our tests on 74 crystals, 83 quadrupole couplings of various elements lay typically 10% from the measured ones, and within 25% four times in five, though small ones can be far off."}, "notes": ["The gradients are for atoms at rest. Vzz is the tensor's principal value of largest size. A coupling is the size of eQVzz/h, for the isotope's tabulated quadrupole moment Q (Stone, IAEA, INDC(NDS)-0833, 2021). A site's number counts its element's sites in the structure's order.", "Spin–orbit coupling is left out, which can move the gradients at and beside Sb. In our tests it moved some heavy elements' by next to nothing, and Bi's in Bi₂Se₃ by over half."], "caution": "Some of these results are doubtful; see the notes after them.", "structure": {"cell": {"a": 7.138, "c": 5.081}, "sites": [["La", "2a", 0, 0, 0], ["La", "4h", 0.2316, 0.7316, 0.5], ["Sb", "2d", 0, 0.5, 0], ["N", "2b", 0, 0, 0.5]], "relaxed_in": "r²SCAN+rVV10", "starting_structure": "a calculated one from the Alexandria database"}, "values": {"sites": {"La1": {"Vzz_1e21_V_per_m2": -30.4, "asymmetry": 0.0, "isotope": "139La", "quadrupole_coupling_size_MHz": 152, "highest_NQR_line_MHz": 32.5}, "La2": {"Vzz_1e21_V_per_m2": -30.6, "asymmetry": 0.01, "isotope": "139La", "quadrupole_coupling_size_MHz": 152, "highest_NQR_line_MHz": 32.7}, "Sb": {"Vzz_1e21_V_per_m2": 3.77, "asymmetry": 0.38, "Vzz_axis": "at right angles to c", "isotope": "121Sb", "quadrupole_coupling_size_MHz": 49.5, "highest_NQR_line_MHz": 14.5}, "N": {"Vzz_1e21_V_per_m2": 0.09, "asymmetry": 0.0, "isotope": "14N", "quadrupole_coupling_size_MHz": 0.045, "highest_NQR_line_MHz": 0.034}}}, "ground_state": {"method": "r²SCAN+rVV10", "program": "dft", "energy_above_hull_meV_per_atom": 32, "magnetic_order": "none"}, "notes_on_the_results": {"notes": ["By Löwdin's projections, Sb's p orbital along the axis of Vzz holds 1.24 electrons, and the two across it 1.24 each on average. These counts move charge from anions to cations, so they compare only between sites with like neighbours, and to about 0.03 electron. In our tests an imbalance of under 0.2 electron followed the gradient poorly.", "At La1, La2 and N, a coarser mesh of k-points may change the gradient by up to a quarter, or by 0.04 × 10²¹ V/m² where it is small.", "The remaining notes are on the crystal's structure and ground state.", "Another structure of this formula, one from OQMD in space group P6_3/mmc, lies 12 meV per atom below the crystal."]}, "run_times": {"this_property": ["r²SCAN+rVV10 single point with electric field gradients, 2 runs (10 atoms): 11 s (784 k-points) and 20 s (1,568 k-points) on 16 vCPUs (AMD EPYC).", "r²SCAN+rVV10 single point (10 atoms, 350 k-points): 35 s on 4 vCPUs (AMD EPYC).", "Together these used 11 vCPU-minutes."]}}